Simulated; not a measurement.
{"material": "amorphous Zr₅₁Y₄₉", "nominal_atomic_percent": {"Y": 49.0, "Zr": 51.0}, "how_its_cells_were_made": "The learned potential PET-MAD-S 1.6 cooled 6 melts of about 100 atoms (starting temperature 1800 to 2000 K) at 14 to 16 K/ps, with its pressure corrected to DFT's, to 45% of their starting temperature, and then to 300 K in a few ps. VASP, in r²SCAN at one k-point, without spin, then relaxed each glass's atoms and volume at 0 K. So fast a quench leaves more disorder than a real glass has, and the composition may really crystallise or unmix.", "cell": "Number 1 of 6. One cell's values scatter about the glass's.", "atoms_in_the_cell": {"Y": 48, "Zr": 50}, "structure": {"method": "A learned potential's quench, relaxed in r²SCAN by VASP.", "cubic_cell_side_angstrom": 13.987, "positions_angstrom": {"Y": [[9.55, 4.82, 1.87], [11.67, 1.69, 12.91], [6.68, 4.16, 10.24], [13.94, 12.95, 0.27], [6.08, 5.76, 13.73], [12.76, 0.91, 2.85], [9.52, 1.16, 1.66], [3.06, 11.92, 13.13], [3.23, 0.02, 1.81], [12.4, 11.75, 11.16], [1.59, 1.39, 4.75], [4.21, 0.03, 10.62], [11.1, 4.97, 7.92], [5.41, 7.64, 5.51], [0.72, 5.11, 9.25], [4.26, 6.13, 8.95], [6.27, 7.86, 10.94], [7.79, 6.37, 8.06], [12.59, 9.6, 4.57], [10.85, 11.6, 7.95], [11.58, 9.41, 0.09], [12.34, 8.16, 10.49], [4.85, 1.86, 4.02], [10.38, 8.34, 7.69], [3.84, 9.54, 7.97], [1.82, 8.31, 10.13], [0.95, 9.6, 1.58], [0.26, 6.98, 13.07], [3.88, 7.28, 2.38], [3.22, 5.13, 12.33], [9.34, 9.67, 11.15], [12.81, 2.06, 6.66], [3.51, 8.48, 13.09], [13.96, 10.22, 7.86], [11.45, 11.89, 2.55], [2.07, 12.67, 6.99], [2.47, 9.76, 5.0], [4.37, 10.81, 2.33], [10.74, 3.22, 4.55], [7.03, 12.99, 3.04], [5.62, 4.35, 6.15], [7.39, 12.33, 10.56], [6.14, 13.61, 13.76], [8.94, 9.89, 4.99], [6.44, 10.16, 13.46], [9.72, 12.53, 13.45], [9.89, 13.64, 4.93], [7.13, 9.72, 8.14]], "Zr": [[13.25, 7.37, 7.14], [6.96, 2.76, 0.92], [7.07, 1.17, 9.11], [11.17, 6.25, 13.41], [13.05, 12.94, 5.63], [5.36, 2.55, 12.55], [8.21, 1.38, 12.25], [8.39, 3.27, 7.07], [6.43, 5.37, 2.85], [13.15, 13.59, 8.77], [10.0, 7.94, 2.76], [1.48, 1.4, 8.54], [4.01, 3.54, 1.44], [2.85, 4.85, 4.13], [9.62, 3.0, 9.97], [8.05, 12.44, 7.26], [8.46, 5.94, 4.97], [0.58, 0.43, 11.36], [0.83, 7.13, 3.89], [8.77, 10.42, 1.69], [12.64, 3.96, 0.8], [0.97, 12.25, 3.59], [11.93, 4.86, 11.04], [2.56, 3.73, 6.98], [6.96, 0.71, 6.0], [5.9, 10.89, 5.31], [3.24, 3.03, 10.15], [2.24, 6.86, 6.67], [1.05, 2.28, 1.11], [0.49, 10.0, 12.49], [6.89, 8.48, 2.64], [4.43, 1.62, 7.54], [13.91, 3.97, 3.42], [1.51, 5.33, 1.27], [7.76, 2.96, 3.86], [0.47, 3.5, 12.23], [4.14, 12.94, 4.78], [11.44, 6.49, 5.09], [8.62, 7.71, 0.03], [9.92, 0.81, 7.81], [5.24, 12.67, 7.92], [9.29, 6.35, 10.92], [0.04, 4.96, 6.01], [8.97, 4.2, 12.8], [12.51, 6.47, 2.2], [1.67, 11.79, 10.16], [12.83, 2.43, 9.87], [4.55, 10.66, 10.65], [10.28, 13.98, 10.49], [2.84, 1.73, 13.0]]}}, "density": {"method": "The volume that VASP's r²SCAN gave after the learned potential's quench.", "known_error": "Against 31 measured amorphous metals it was 3% high on average, and its root-mean-square error in a change was 9%.", "g_per_cm3": 5.36}, "resistivity": {"method": "Calculated by the Kubo–Greenwood formula, in r²SCAN without spin, by our plane-wave PAW DFT code, at 500 eV on a shifted 3×3×3 mesh. The formula's delta function is broadened to a half-width of 0.1 eV at 1/e of its height. The conductivity is averaged over the axes. The structure is VASP's relaxed one, with no thermal motion, so the temperature enters only by the Fermi function. Spin–orbit coupling, localisation beyond the cell, and a real sample's impurities, voids and surfaces are left out.", "known_error": "It narrowly missed our bar on 93 measured amorphous metals with under 40% of Mn, Fe and Co. It was about 10% low on average, and the root-mean-square error of the logarithm was 26% (32% among films), against 53% for one constant. By a split made afterwards, the 71 that are based on transition metals give 21% against 28%, with 83% of clearly different pairs in the right order, where our bar is 85%. All ten that measure over 300 µΩ cm came out at 0.4 to 0.7 of that. Only one of the 93 held nitrogen, and none was a boride or phosphide of an early transition metal.", "cautions": ["Some of these results are doubtful; see the notes after them."], "at_300_k_microohm_cm": 210.0, "at_other_broadenings_microohm_cm": {"0.05 eV": 217.0, "0.2 eV": 199.0, "0.4 eV": 184.0}, "notes_on_the_results": {"cautions": ["In this cell, the program found no broadening at which the conductivity is level at 300 K.", "The ten checked alloys that were calculated at over 200 µΩ cm came out at 0.5 to 1.4 of their measured values, and mostly too low."]}}, "density_of_states": {"method": "Our sums over the same levels, in r²SCAN without spin, by our plane-wave PAW DFT code, each broadened by exp(−x²/s²) with s = 0.15 eV, and counting both spins.", "known_error": "It wasn't checked against measurements. A measured Sommerfeld coefficient is larger than the bare one, by the electrons' coupling to vibrations and spins.", "at_the_fermi_level_per_ev_and_atom": 1.2}, "run_times": ["r²SCAN ground state and Kubo–Greenwood sums in our DFT code (98 atoms): 530 s on 16 vCPUs (AMD EPYC)."]}